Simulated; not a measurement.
{"formula": "BaRh2SnGe", "space_group": "I4mm", "property": "Mössbauer parameters", "of": {"nucleus": "119Sn"}, "method": {"name": "r²SCAN", "program": "dft", "known_error": "In our tests its isomer shifts missed 27 measured ones by 0.12 mm/s on average, and its splittings were typically a quarter off, and too large for tin(II)."}, "notes": ["The parameters are for atoms at rest. Velocities are for the γ ray of 23.87 keV. The splitting has the sign of eQVzz, for the excited level's tabulated quadrupole moment Q of −132 mb (Stone, IAEA, INDC(NDS)-0833, 2021).", "The isomer shift is against CaSnO₃ or SnO₂, from the density at the nucleus by a straight line that is fitted to the measured shifts of 27 sites. How well it ranks similar crystals hasn't been tested.", "Spin–orbit coupling is left out, which can move the gradients at and beside Sn. In our tests it moved some heavy elements' by next to nothing, and Bi's in Bi₂Se₃ by over half."], "values": {"sites": {"Sn": {"isomer_shift_mm_per_s": 1.93, "quadrupole_splitting_mm_per_s": -0.15, "Vzz_1e21_V_per_m2": 1.81, "asymmetry": 0, "Vzz_axis": "along c"}}}, "structure": {"cell": {"a": 4.306, "c": 12.368}, "sites": [["Ba", "2a", 0, 0, 0], ["Rh", "4b", 0, 0.5, 0.2309], ["Sn", "2a", 0, 0, 0.3499], ["Ge", "2a", 0, 0, 0.6402]], "relaxed_in": "r²SCAN", "starting_structure": "a calculated one from the Open Quantum Materials Database"}, "ground_state": {"method": "r²SCAN", "program": "dft", "energy_above_hull_meV_per_atom": 6, "magnetic_order": "none"}, "notes_on_the_results": {"notes": ["By Löwdin's projections, Sn's valence shell holds 1.39 s and 2.70 p electrons, of which the p orbital along the axis of Vzz holds 0.89 electrons, and the two across it 0.90 each on average. These counts move charge from anions to cations, so they compare only between sites with like neighbours, and to about 0.03 electron. In our tests an imbalance of under 0.2 electron followed the gradient poorly. In a few test crystals an s electron was worth about +3.6 mm/s of shift, and a p electron −0.4."]}, "run_times": {"this_property": ["r²SCAN single point with electric field gradients (5 atoms, 4,000 k-points): 16 s on 16 vCPUs (AMD EPYC).", "r²SCAN single point with electric field gradients (5 atoms, 1,728 k-points): 34 s on 4 vCPUs (AMD EPYC).", "r²SCAN single point (5 atoms, 800 k-points): 23 s on 4 vCPUs (AMD EPYC).", "Together these used 8.1 vCPU-minutes."]}}